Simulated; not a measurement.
{"material": "amorphous In₇₄Hf₂₆ oxide", "nominal_atomic_percent": {"Hf": 9.89, "In": 28.14, "O": 61.98}, "how_its_cells_were_made": "The learned potential PET-MAD-S 1.6 cooled 6 melts of about 100 atoms (starting temperature 3900 to 4500 K) at 85 to 290 K/ps, with its pressure corrected to DFT's, to 45% of their starting temperature, and then to 300 K in a few ps. VASP, in r²SCAN+rVV10 without spin, then relaxed each glass's atoms and volume at 0 K. Springs kept the hot anions from pairing. So fast a quench leaves more disorder than a real glass has, and the composition may really crystallise or unmix.", "cell": "Number 4 of 5. One cell's values scatter about the glass's.", "atoms_in_the_cell": {"Hf": 9, "In": 28, "O": 60}, "structure": {"method": "A learned potential's quench, last relaxed in r²SCAN+rVV10 by our DFT code.", "cubic_cell_side_angstrom": 10.744, "positions_angstrom": {"Hf": [[6.7, 5.5, 5.77], [0.7, 9.85, 8.43], [8.42, 10.32, 9.01], [10.45, 10.07, 3.16], [0.67, 6.89, 3.36], [2.57, 5.12, 0.68], [3.54, 2.17, 10.33], [7.71, 9.86, 1.57], [6.02, 8.39, 6.54]], "In": [[9.21, 4.7, 0.98], [7.25, 7.34, 9.46], [0.09, 4.78, 5.95], [3.16, 6.14, 5.8], [2.01, 9.5, 0.81], [3.5, 2.91, 5.88], [2.25, 9.35, 5.58], [8.88, 4.22, 8.44], [8.26, 0.15, 5.85], [5.09, 10.29, 0.26], [10.58, 1.64, 0.45], [5.07, 5.07, 8.7], [2.94, 1.3, 2.8], [0.32, 1.59, 6.0], [6.56, 2.56, 6.9], [10.67, 6.79, 9.47], [5.55, 3.97, 2.46], [6.99, 2.49, 10.6], [4.49, 8.38, 3.51], [1.15, 3.69, 3.18], [5.57, 0.71, 4.23], [9.91, 7.82, 6.43], [3.85, 0.37, 7.77], [4.97, 7.11, 0.82], [8.79, 2.4, 3.34], [7.93, 7.02, 3.4], [1.57, 3.65, 8.58], [3.24, 8.04, 8.86]], "O": [[6.1, 5.84, 10.39], [5.15, 2.76, 0.75], [2.55, 3.16, 1.64], [8.12, 8.81, 10.66], [8.82, 5.86, 9.94], [9.83, 0.74, 4.52], [6.58, 9.82, 5.21], [2.13, 4.41, 6.67], [1.96, 2.13, 4.59], [3.49, 4.18, 9.83], [6.78, 5.2, 3.81], [1.04, 0.45, 2.03], [10.26, 3.33, 4.6], [1.71, 5.32, 4.4], [5.1, 4.3, 6.32], [10.13, 5.89, 7.57], [1.5, 2.09, 10.04], [8.76, 8.99, 3.06], [9.06, 3.04, 10.21], [7.57, 3.42, 1.84], [5.09, 7.05, 5.2], [2.65, 10.06, 9.25], [4.96, 1.36, 6.22], [10.31, 3.12, 1.93], [6.33, 7.99, 2.34], [9.69, 8.49, 8.43], [6.44, 6.52, 7.62], [0.78, 8.56, 2.23], [9.47, 6.26, 2.31], [7.33, 1.81, 4.79], [10.24, 0.08, 9.82], [3.85, 8.78, 1.57], [10.58, 3.09, 7.45], [3.68, 10.33, 4.1], [4.95, 0.97, 9.45], [7.75, 7.36, 5.55], [9.11, 0.56, 1.93], [2.6, 7.67, 4.35], [0.24, 9.02, 4.82], [1.12, 5.58, 1.95], [4.2, 5.5, 1.99], [4.17, 9.18, 6.93], [7.99, 4.18, 6.5], [1.4, 8.22, 7.25], [10.13, 6.48, 4.86], [3.23, 2.37, 8.03], [6.63, 3.57, 8.78], [0.87, 5.02, 10.05], [1.78, 0.25, 6.84], [7.2, 9.07, 7.98], [3.72, 6.39, 7.77], [1.01, 8.45, 10.02], [7.69, 1.03, 7.72], [3.08, 6.82, 10.57], [5.24, 8.52, 9.89], [4.54, 2.52, 3.71], [3.35, 0.54, 0.9], [9.92, 10.59, 7.12], [6.05, 0.01, 2.21], [7.33, 0.42, 10.57]]}}, "density": {"method": "The volume that VASP's r²SCAN+rVV10 gave after the learned potential's quench.", "known_error": "It was 4% from the measured density (root mean square) in 45 oxide glasses and dense films.", "g_per_cm3": 7.74}, "thermal_conductivity": {"method": "Calculated by the harmonic theory of Allen and Feldman, in r²SCAN+rVV10 without spin, by our plane-wave PAW DFT code. That relaxed the cell's atoms again at its volume, to 0.003 eV/Å, and found its force constants by perturbation theory, at 500 eV and Γ. They were interpolated to 4×4×4 wavevectors, with the long-ranged forces of the Born charges. A mode's diffusivity sums its couplings to the others by the heat flux, and we gave that sum's delta function a Gaussian's standard deviation of 1 meV, which is four spacings of the lower half of the modes. The modes have Bose–Einstein statistics, and the structure is frozen at every temperature. Anharmonicity, the long free paths of sound waves, any electrons' heat and a film's interfaces are left out.", "known_error": "It usually reads low, and it failed its check on films. For about 55 bulk oxide glasses at room temperature, it gave a median 0.8 of the measured value, and 0.65 to 1.1 for eight in ten. About a quarter of those were measured as diffusivities, which we multiplied by our own heat capacities. For 19 oxide and nitride films the median was 0.8 too, but that range was 0.5 to 1.6, and it predicted the changes between one laboratory's films no better than assuming none. In–Zn and In–Ga–Zn oxides read 0.45 to 0.75, and no oxide of Hf or Zr could be checked. Other temperatures are nearly unchecked, and the cold values can be much lower still, as Si₃N₄'s was at 100 K.", "at_300_k_w_per_m_k": 0.855, "along_x_y_and_z_at_300_k_w_per_m_k": [0.826, 0.836, 0.903], "by_temperature_w_per_m_k": {"100 K": 0.452, "150 K": 0.611, "200 K": 0.724, "250 K": 0.802, "300 K": 0.855, "400 K": 0.919, "500 K": 0.954, "600 K": 0.974}}, "dielectric_response": {"method": "Perturbation theory in r²SCAN+rVV10 by our DFT code, on a shifted 2×2×2 mesh, with the ions' part from the harmonic modes at Γ. One soft mode can dominate that part in a cell.", "known_error": "These weren't themselves checked against measurements. In 356 oxide cells both constants were a median 2% above those of a method in VASP, whose static constant erred by about 25% against measured oxides. That one was 1.6 to 1.8 times too high for five of nine films with much La or Zr, and only 0.4 to 0.6 of the four highest measured constants, those of Nb₂O₅, SrTa₂O₆, LaLuO₃ and a bismuth borate.", "electronic_dielectric_constant": 4.52, "static_dielectric_constant": 17.8, "mean_born_charges_e": {"Hf": 4.87, "In": 3.36, "O": -2.3}}, "notes_on_the_results": {"remarks": ["1 of the 6 melts showed Bragg peaks at first, and ended amorphous only when cooled again, faster.", "One melt gave no relaxation. The relaxation stalled."]}, "run_times": ["r²SCAN+rVV10 relaxation, perturbation theory with a field and Allen–Feldman sums in our DFT code (97 atoms): 640 s on 16 vCPUs (AMD EPYC)."]}